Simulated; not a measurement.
{"formula": "AuCrSnSe3", "space_group": "Cmcm", "property": "Mössbauer parameters", "of": {"nucleus": "197Au"}, "method": {"name": "r²SCAN", "program": "dft", "known_error": "Those of linear gold(I) were 11 to 38% too small, and those of square-planar gold(III) up to 1.9 mm/s off, most of all where the measured one is near zero. These runs use the DFT code's usual PAW data, as the ground state did."}, "notes": ["The hyperfine field rests on the calculated magnetic order, leaves out its orbital and dipolar parts, which can be as large, and isn't given as a value. It has hardly been tested at this nucleus, and may be several times off.", "Spin–orbit coupling is left out, which can move the gradients at and beside Au and Sn. In our tests it moved some heavy elements' by next to nothing, and Bi's in Bi₂Se₃ by over half.", "The gradients are those of the magnetic state, whose order, uneven filling of the orbitals or slight distortion can give a site a gradient or an asymmetry that the structure's symmetry forbids.", "The remaining notes are on the crystal's structure and ground state.", "Without a U, r²SCAN can turn an insulating sulfide or selenide with moments into a metal, as r²SCAN did GaV₄S₈ in our tests, though most such metals had no gap in HSE06 either.", "r²SCAN can give a metal moments that are too large, or that the real one lacks, and can choose the wrong order."], "structure": {"cell": {"a": 3.833, "b": 14.097, "c": 10.311}, "sites": [["Au", "4c", 0, 0.3368, 0.25], ["Cr", "4a", 0, 0, 0], ["Sn", "4c", 0, 0.6854, 0.25], ["Se", "4c", 0, 0.0432, 0.25], ["Se", "8f", 0, 0.3795, 0.0185]], "relaxed_in": "r²SCAN", "starting_structure": "a calculated one from the Open Quantum Materials Database"}, "values": {"sites": {"Au": {"isomer_shift_mm_per_s": null, "quadrupole_splitting_mm_per_s": -3.8, "Vzz_1e21_V_per_m2": -35.8, "asymmetry": 0.07, "Vzz_axis": "along c", "contact_hyperfine_field_T": null}}}, "ground_state": {"method": "r²SCAN", "program": "dft", "energy_above_hull_meV_per_atom": 43, "magnetic_order": "ferromagnetic"}, "notes_on_the_results": {"notes": ["The parameters are for atoms at rest. Velocities are for the γ ray of 77.3 keV. The splitting has the sign of eQVzz, for the ground level's tabulated quadrupole moment Q of +547 mb (Stone, IAEA, INDC(NDS)-0833, 2021).", "At Au the isomer shift comes out as +1.90 mm/s.", "At Au the calculation gives a contact hyperfine field of +33.0 T, counted as positive along the crystal's net spin moment.", "By Löwdin's projections in the DFT code, Au's d orbitals hold 9.65 electrons, and dxy + dx²−y² − (dxz + dyz)/2 − dz² is +0.14, with z along the axis of Vzz. These counts move charge from anions to cations, so they compare only between sites with like neighbours, and to about 0.03 electron. A positive imbalance makes Vzz more positive, but uneven p orbitals, which aren't counted, often outweigh it.", "The isomer shift is against a source in Pt, from the density at the nucleus by a straight line that is fitted to the measured shifts of 12 sites. It misses those by nearly a fifth of their range, so the shift isn't given as a value."]}, "run_times": {"this_property": ["r²SCAN single point with electric field gradients (12 atoms, 800 k-points, spin-polarised): 2.2 min on 16 vCPUs (Intel Xeon).", "r²SCAN single point with electric field gradients on a coarser k-mesh as a check (12 atoms, 432 k-points, spin-polarised): 81 s on 16 vCPUs (Intel Xeon).", "r²SCAN single point (12 atoms, 432 k-points, spin-polarised): 36 s on 16 vCPUs (AMD EPYC).", "Together these used 66 vCPU-minutes."]}}